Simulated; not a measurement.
{"material": "amorphous Na₂Si₂O₅", "defect": "Fe in place of Si", "method": "These results are calculated by density functional theory, in the hybrid HSE06 unless a key names another functional. The film is modelled by 6 periodic cells, with no surface, which were chosen from 8 for a low energy, a wide gap and few dangling bonds. First the learned potential PET-MAD-S 1.6 quenched them from the melt at about 70 K/ps, with springs to keep hot anions from pairing. r²SCAN then aged each by keeping whichever of over 100 local disturbances lowered it, and r²SCAN+rVV10 relaxed it to zero stress. Plain r²SCAN then relaxed its atoms once more. Each site is a random Si atom of a cell. The film only relaxes about the defect, and isn't melted or annealed with it, so an impurity that was there during growth may be bonded otherwise. Our plane-wave PAW DFT code relaxed each charge at fixed volume and spin, first in r²SCAN (500 eV) from distorted starts and from the neighbouring charges' structures, and then in HSE06 (450 eV) from the best of those, at the k-point (¼, ¼, ¼), with Γ too for the band edges. Spin–orbit coupling and zero-point motion are left out. Charged cells have Kumagai and Oba's correction, and vertical levels that of Gake et al., both in our own code, with the film's dielectric constants from perturbation theory in r²SCAN, at Γ in one to three of its cells.", "known_error": "In our tests, mostly on vacancies, H and main-group guests in oxides and nitrides, a site's thermodynamic level in HSE06 moved by 0.05 eV in VASP at the same structures (root mean square), by 0.2 in a cell four times as large, and by 0.2 with 60% more starts, which moved a mean of six sites by 0.1. Most hardly moved, and a few by 1 eV or more. Those starts moved HSE06's vertical levels by 0.4 eV, and formation energies in both HSE06 and r²SCAN by 0.2, apart from two sites in Si₃N₄. Where we compared them, HSE06's gaps of such cells lay from about 1.5 eV under measured ones (SiO₂ and AlN) to about 1 over (Nb₂O₅), so whether a level near an edge is in a real film's gap isn't settled.", "check_against_measurements": "In HSE06, eleven vertical levels in amorphous oxides were 0.9 eV from measured absorption, photoemission and detrapping energies (root mean square), which misses our bar of 0.6, though an absorption also has the attraction that these leave out. The error in a change was 1.2 eV, against 2.1 for predicting none. HSE06's thermodynamic levels in two silicate glasses failed against redox potentials in melts: under 80% of pairs were in order, and changes were worse than predicting none. A melt compensates each charge and these cells don't, and the errors follow the defect's charge, by about 1 eV for each unit.", "warnings": ["Some of these results are doubtful; see the notes after them."], "definitions": "A level is the Fermi level at which two relaxed charges are equal in energy, whatever barrier lies between them. A vertical level keeps the atoms of its first charge, and has no attraction between electron and hole. Each method's edges are its own highest filled and lowest empty levels of the same cell with nothing added. They can be tail states, and they and the film's own traps can lie on the miscoordinated atoms that a fast quench leaves. U is the level at which a charge gains an electron less that at which it loses one. It is given only at sites where every carrier is on or beside the defect, and the spin on the Fe changes in both steps with no bond between anions made or broken, so its mean needn't be the difference of the mean levels. A carrier counts as spread if under about half of it lies in a sphere of 15 atoms' volume. So small a cell can't hold a shallow, hydrogen-like state. A state with no unpaired electron is spin-restricted. Each method has its own state of each charge, which is the lowest that it found, except that one with a spread carrier has to be 0.7 eV lower to count, and one with a carrier trapped elsewhere 0.5 eV. Charges that weren't tried can be lower, as the film itself can trap further carriers. A bond is any contact within 0.45 Å of the covalent radii's sum that no third atom bridges at over 80°. Formation energies have the Fermi level at the method's own valence edge, and exchange atoms with bcc Fe and Si. They leave out what the glass itself gained, where undoing the defect shows a gain. If the Fe held all the change, its formal valence would be the charge plus 4. An atom's spin or share is that in its Voronoi cell.", "charges_tried": ["+1", "0", "−1", "−2"], "charges_left_out_as_too_large_for_the_cell": ["−3"], "site": "3 of 6", "place_angstrom": [9.88, 5.96, 9.43], "bonds_of_the_Si_that_was_there_in_r2scan": "O at 1.58, O at 1.59, O at 1.65, O at 1.66 Å", "the_host_cells_atoms_by_number_of_bonds_in_r2scan": {"Na": {"3": 1, "4": 9, "5": 6, "6": 5, "7": 1, "8": 1, "9": 1}, "O": {"2": 10, "3": 19, "4": 25, "5": 6}, "Si": {"4": 24}}, "structure_before_relaxing_made_from_the_r2scan_host": {"lattice_angstrom": [[11.726, -0.16, 0.045], [-0.163, 11.092, -0.391], [0.045, -0.4, 11.172]], "positions_angstrom": {"Na1": [10.15, 4.83, 6.68], "Na2": [8.24, 0.15, 3.08], "Na3": [-0.82, 2.87, 1.27], "Na4": [-0.97, 7.57, 6.07], "Na5": [9.3, 8.78, 8.56], "Na6": [8.58, 0.41, 10.31], "Na7": [4.86, 5.39, 2.1], "Na8": [0.09, 10.56, 0.36], "Na9": [3.92, 6.71, 7.91], "Na10": [9.65, 7.17, 12.12], "Na11": [5.98, 3.39, 4.16], "Na12": [5.21, 6.43, 5.03], "Na13": [2.58, 1.23, 10.83], "Na14": [5.59, 0.18, 4.48], "Na15": [7.4, 6.93, 7.27], "Na16": [3.8, 1.44, 6.95], "Na17": [7.78, 3.79, 1.48], "Na18": [0.71, 7.32, 8.41], "Na19": [12.5, 6.85, 0.68], "Na20": [11.96, -0.73, 5.98], "Na21": [5.41, 3.31, 10.87], "Na22": [2.1, 4.56, 1.48], "Na23": [8.47, 8.95, 5.21], "Na24": [2.21, 6.66, 4.6], "O25": [7.01, 9.41, 3.66], "O26": [5.62, 5.45, 7.0], "O27": [8.66, 6.6, 5.33], "O28": [2.68, 8.2, 8.91], "O29": [9.41, 6.09, 2.73], "O30": [-0.09, 5.04, 1.77], "O31": [2.33, 4.81, 8.26], "O32": [7.66, 0.63, 6.58], "O33": [2.31, 3.87, 5.8], "O34": [1.32, 10.49, 9.25], "O35": [4.25, 2.28, 4.95], "O36": [1.06, 1.59, 1.37], "O37": [9.23, 2.23, 3.08], "O38": [3.63, 1.3, 1.81], "O39": [6.4, 5.52, 0.56], "O40": [11.42, 8.59, 1.84], "O41": [8.61, 5.99, 10.5], "O42": [9.08, 2.75, 5.77], "O43": [11.89, 0.58, 7.87], "O44": [6.93, 8.44, 1.16], "O45": [0.28, 3.39, 7.26], "O46": [11.39, 2.34, 9.7], "O47": [9.06, 2.06, 8.34], "O48": [10.44, 9.05, 4.36], "O49": [6.94, 6.73, 3.29], "O50": [5.42, -0.73, 6.68], "O51": [6.39, 7.1, 9.88], "O52": [2.86, 9.48, 2.0], "O53": [6.84, 3.04, 7.09], "O54": [2.18, 2.24, 8.64], "O55": [1.68, 11.49, 3.22], "O56": [2.81, 10.18, 7.06], "O57": [7.53, 9.27, 7.27], "O58": [6.76, 4.55, 9.2], "O59": [7.96, 4.38, 4.0], "O60": [6.25, 9.66, 10.38], "O61": [9.5, 6.65, 8.04], "O62": [3.17, 3.64, 10.63], "O63": [11.1, 6.6, 10.21], "O64": [3.5, 10.16, 4.53], "O65": [10.55, 4.31, 4.26], "O66": [5.51, 1.45, 0.01], "O67": [4.56, 3.35, 8.37], "O68": [9.98, 4.37, 9.04], "O69": [4.86, 7.98, 2.77], "O70": [6.45, 0.27, 8.87], "O71": [5.53, 3.2, 1.93], "O72": [3.87, 10.59, 9.39], "O73": [10.42, 10.46, 9.63], "O74": [9.05, 2.94, -0.22], "O75": [0.68, 5.94, 6.52], "O76": [1.26, 9.01, 4.04], "O77": [6.19, 0.64, 2.47], "O78": [4.46, 8.02, 11.42], "O79": [2.25, 3.01, 3.31], "O80": [2.79, 6.78, 1.67], "O81": [11.68, 6.72, 3.8], "O82": [3.93, 7.94, 5.98], "O83": [11.41, 9.1, 7.52], "O84": [3.99, 4.86, 4.08], "Si85": [10.92, 5.45, 3.09], "Si86": [0.56, 2.22, 8.33], "Si87": [9.82, 2.87, 9.6], "Si88": [5.56, -0.18, 10.17], "Si89": [2.17, 1.59, 2.51], "Si90": [5.25, 1.65, 1.7], "Si91": [3.29, 3.5, 4.53], "Si92": [6.84, -0.52, 7.46], "Si93": [3.07, 3.6, 9.07], "Si94": [11.5, 8.36, 3.41], "Si95": [1.38, 4.58, 6.89], "Si96": [5.92, 4.17, 7.85], "Si97": [3.66, 8.09, 1.65], "Si98": [2.34, 10.04, 3.41], "Si99": [9.24, 3.3, 4.21], "Si100": [11.56, 10.34, 8.52], "Si101": [8.27, 6.02, 3.92], "Si102": [8.17, 2.13, 6.98], "Si103": [7.04, 5.65, 10.39], "Si104": [3.87, 9.5, 5.99], "Si105": [2.66, 9.73, 8.66], "Si106": [6.0, 8.19, 11.02], "Si107": [6.48, 8.24, 2.76], "Fe108": [9.88, 5.96, 9.43]}}, "gap_in_hse06_ev": 5.13, "gap_in_r2scan_ev": 4.05, "levels": [{"charges": "+1/0", "above_valence_edge_in_hse06_ev": 0.6, "below_conduction_edge_in_hse06_ev": 4.53, "above_valence_edge_in_r2scan_ev": 0.33}, {"charges": "0/−1", "above_valence_edge_in_hse06_ev": 2.23, "below_conduction_edge_in_hse06_ev": 2.9, "above_valence_edge_in_r2scan_ev": 1.95}, {"charges": "−1/−2", "above_valence_edge_in_hse06_ev": 4.14, "below_conduction_edge_in_hse06_ev": 0.99, "above_valence_edge_in_r2scan_ev": 3.47}], "vertical_levels": [{"from_charge": "+1", "to_charge": "0", "above_valence_edge_in_hse06_ev": 2.14, "below_conduction_edge_in_hse06_ev": 2.99}, {"from_charge": "0", "to_charge": "+1", "above_valence_edge_in_hse06_ev": -0.62, "below_conduction_edge_in_hse06_ev": 5.74, "notes_on_hse06": ["Here it lies within the valence band."]}, {"from_charge": "0", "to_charge": "−1", "above_valence_edge_in_hse06_ev": 4.33, "below_conduction_edge_in_hse06_ev": 0.79}, {"from_charge": "−1", "to_charge": "−2", "above_valence_edge_in_hse06_ev": 5.82, "below_conduction_edge_in_hse06_ev": -0.69, "notes_on_hse06": ["Here it lies within the conduction band."]}, {"from_charge": "−2", "to_charge": "−1", "above_valence_edge_in_hse06_ev": 2.45, "below_conduction_edge_in_hse06_ev": 2.68}], "u_by_charge_in_hse06_ev": {"0": 1.63, "−1": 1.91}, "states_in_hse06": [{"charge": "+1", "unpaired_electrons": 3, "carriers": "on or beside the defect", "lowest_of_the_charges_tried_at_fermi_levels": "below 0.60 eV", "formation_energy_in_r2scan_ev": 5.33, "correction_included_in_hse06_ev": 0.34, "bonds_of_the_added_Fe": "O at 1.62, O at 1.63, O at 1.73, O at 1.78 Å", "atoms_with_most_spin": [{"atom": "Fe108", "spin": 2.45}, {"atom": "O63", "spin": 0.18, "from_the_added_atom_angstrom": 1.6, "bonds": "Fe at 1.63, Na at 2.32, Na at 2.33, Na at 2.63 Å"}, {"atom": "O61", "spin": 0.16, "from_the_added_atom_angstrom": 1.6, "bonds": "Fe at 1.62, Na at 2.23, Na at 2.31, Na at 2.53, Na at 2.69 Å"}, {"atom": "O68", "spin": 0.14, "from_the_added_atom_angstrom": 1.8, "bonds": "Si at 1.62, Fe at 1.78, Na at 2.28 Å"}], "other_minima": [{"uncorrected_energy_over_this_in_hse06_ev": 0.32, "unpaired_electrons": 1}], "unpaired_electrons_tried_in_either_method": [1, 3, 5], "starts": {"HSE06": 6, "r²SCAN": 19}, "largest_force_ev_per_angstrom": 0.027, "relaxed_positions_of_atoms_that_moved_over_0.15_angstrom": {"Na1": [9.91, 4.83, 6.56], "Na9": [3.81, 6.61, 7.74], "Na10": [9.48, 7.28, 12.27], "Na14": [5.71, -0.09, 4.48], "Na15": [7.21, 7.02, 7.26], "Na24": [2.36, 6.67, 4.23], "O31": [2.32, 4.74, 8.12], "O33": [2.04, 4.55, 5.48], "O35": [3.96, 2.58, 5.24], "O41": [8.7, 5.84, 10.67], "O45": [0.45, 3.18, 7.03], "O46": [11.4, 2.4, 9.54], "O47": [9.05, 1.89, 8.23], "O51": [6.58, 7.13, 9.89], "O61": [9.31, 6.68, 8.17], "O63": [11.04, 6.78, 10.22], "O68": [9.81, 4.26, 8.75], "O75": [0.24, 5.85, 6.93], "O84": [4.0, 4.92, 3.93], "Si87": [9.79, 2.78, 9.43], "Si91": [3.13, 3.72, 4.53], "Si95": [1.22, 4.63, 6.85]}}, {"charge": "0", "unpaired_electrons": 4, "carriers": "on or beside the defect", "lowest_of_the_charges_tried_at_fermi_levels": "above 0.60 eV and below 2.23 eV", "formation_energy_in_r2scan_ev": 5.66, "bonds_of_the_added_Fe": "O at 1.68, O at 1.69, O at 1.82, O at 1.84 Å", "atoms_with_most_spin": [{"atom": "Fe108", "spin": 3.3}, {"atom": "O63", "spin": 0.2, "from_the_added_atom_angstrom": 1.7, "bonds": "Fe at 1.68, Na at 2.28, Na at 2.33, Na at 2.49 Å"}, {"atom": "O61", "spin": 0.19, "from_the_added_atom_angstrom": 1.7, "bonds": "Fe at 1.69, Na at 2.20, Na at 2.36, Na at 2.36, Na at 2.38, Na at 2.75 Å"}, {"atom": "O41", "spin": 0.15, "from_the_added_atom_angstrom": 1.8, "bonds": "Si at 1.61, Fe at 1.84, Na at 2.23 Å"}], "unpaired_electrons_tried_in_either_method": [0, 2, 4], "starts": {"HSE06": 1, "r²SCAN": 26}, "largest_force_ev_per_angstrom": 0.038, "relaxed_positions_of_atoms_that_moved_over_0.15_angstrom": {"Na10": [9.53, 7.27, 12.2], "O39": [6.25, 5.56, 0.61], "O41": [8.63, 5.8, 10.78], "O47": [9.03, 1.86, 8.31], "O51": [6.56, 7.12, 9.94], "O61": [9.73, 6.69, 7.98], "O63": [11.03, 6.95, 10.23], "O68": [9.73, 4.24, 8.84]}}, {"charge": "−1", "unpaired_electrons": 5, "carriers": "on or beside the defect", "lowest_of_the_charges_tried_at_fermi_levels": "above 2.23 eV and below 4.14 eV", "formation_energy_in_r2scan_ev": 7.61, "correction_included_in_hse06_ev": 0.19, "bonds_of_the_added_Fe": "O at 1.77, O at 1.96, O at 2.01, O at 2.11, O at 2.17 Å", "shortest_new_or_shortened_unbridged_contacts_between_the_films_cations": ["Na3–Na22 at 3.13 Å"], "atoms_with_most_spin": [{"atom": "Fe108", "spin": 4.13}, {"atom": "O63", "spin": 0.4, "from_the_added_atom_angstrom": 1.8, "bonds": "Fe at 1.77, Na at 2.20, Na at 2.38, Na at 2.43, Na at 2.65 Å"}, {"atom": "O68", "spin": 0.14, "from_the_added_atom_angstrom": 2.0, "bonds": "Si at 1.63, Fe at 1.96, Na at 2.19, Na at 2.34 Å"}, {"atom": "O39", "spin": 0.1, "from_the_added_atom_angstrom": 2.0, "bonds": "Si at 1.59, Fe at 2.01, Na at 2.29 Å"}], "other_minima": [{"uncorrected_energy_over_this_in_hse06_ev": 0.68, "unpaired_electrons": 3}], "unpaired_electrons_tried_in_either_method": [1, 3, 5], "starts": {"HSE06": 2, "r²SCAN": 27}, "largest_force_ev_per_angstrom": 0.031, "relaxed_positions_of_atoms_that_moved_over_0.15_angstrom": {"Na1": [10.1, 5.34, 7.07], "Na2": [8.78, 0.41, 3.63], "Na3": [-0.03, 3.65, 1.99], "Na4": [0.81, 8.15, 6.4], "Na5": [9.29, 8.63, 9.25], "Na6": [9.74, 1.63, 9.98], "Na7": [5.23, 5.2, 2.02], "Na8": [-0.08, 10.93, 0.71], "Na9": [3.58, 6.58, 7.8], "Na10": [9.31, 7.98, 12.75], "Na11": [6.12, 2.99, 4.18], "Na14": [5.77, -0.3, 4.34], "Na15": [7.02, 7.33, 7.29], "Na16": [3.69, 1.17, 6.7], "Na17": [8.29, 3.84, 1.41], "Na18": [0.57, 6.9, 9.21], "Na19": [12.1, 7.1, 1.2], "Na20": [9.96, -0.15, 6.97], "Na21": [5.74, 2.74, 10.41], "Na22": [2.62, 4.86, 0.86], "Na23": [8.64, 8.69, 5.23], "Na24": [2.3, 6.22, 4.0], "O25": [7.58, 9.22, 3.29], "O26": [5.46, 5.6, 7.1], "O27": [7.84, 6.63, 5.35], "O28": [2.52, 8.09, 8.96], "O29": [9.32, 6.41, 3.04], "O30": [0.26, 5.88, 2.96], "O31": [2.41, 4.6, 8.09], "O32": [7.11, 0.69, 6.31], "O33": [2.29, 4.25, 5.46], "O36": [1.34, 1.73, 1.31], "O37": [9.77, 2.76, 2.96], "O38": [3.96, 1.37, 1.8], "O39": [7.68, 5.58, 0.05], "O40": [11.24, 9.06, 2.34], "O41": [12.66, 4.9, 10.97], "O42": [8.85, 2.47, 5.37], "O43": [11.77, 0.57, 8.09], "O44": [6.78, 8.33, 0.94], "O45": [0.43, 3.23, 7.02], "O46": [11.89, 2.62, 9.68], "O47": [8.81, 1.81, 7.97], "O48": [10.14, 10.15, 4.54], "O49": [6.73, 6.66, 2.97], "O50": [5.57, -1.41, 6.63], "O51": [5.7, 6.58, 10.12], "O52": [2.58, 9.27, 2.39], "O53": [6.86, 3.31, 6.67], "O54": [2.32, 2.02, 8.37], "O55": [1.91, 11.69, 3.15], "O56": [2.98, 10.05, 7.22], "O57": [7.86, 9.57, 7.2], "O58": [6.53, 4.29, 9.08], "O59": [7.87, 4.4, 3.82], "O60": [6.11, 9.16, 9.91], "O61": [8.16, 6.43, 9.03], "O62": [3.56, 3.34, 10.3], "O63": [10.31, 7.21, 10.94], "O64": [3.46, 10.28, 4.72], "O65": [10.22, 4.8, 4.8], "O66": [5.9, 0.96, 0.11], "O67": [4.59, 3.13, 7.88], "O68": [10.75, 4.99, 9.13], "O69": [5.02, 8.58, 2.9], "O70": [6.14, 0.12, 8.71], "O71": [5.94, 3.19, 1.44], "O72": [3.82, 10.46, 9.63], "O73": [10.5, 10.66, 9.94], "O74": [10.17, 4.22, 0.13], "O75": [0.65, 5.95, 6.69], "O76": [0.99, 9.57, 4.48], "O77": [6.49, 0.98, 2.78], "O78": [4.28, 8.29, 11.6], "O79": [2.48, 3.21, 3.09], "O80": [3.32, 6.72, 1.95], "O81": [10.92, 7.57, 4.64], "O82": [3.49, 7.8, 5.8], "O83": [11.19, 9.05, 7.91], "O84": [4.39, 4.76, 4.01], "Si85": [10.74, 6.12, 3.86], "Si86": [0.68, 2.19, 8.23], "Si87": [11.47, 4.11, 10.3], "Si88": [5.59, -0.47, 10.11], "Si89": [2.47, 1.72, 2.41], "Si90": [5.6, 1.64, 1.65], "Si91": [3.41, 3.58, 4.43], "Si93": [3.23, 3.36, 8.77], "Si94": [11.17, 9.13, 3.92], "Si96": [5.84, 4.16, 7.6], "Si97": [3.73, 8.23, 1.92], "Si98": [2.21, 10.21, 3.66], "Si99": [9.27, 3.55, 4.22], "Si100": [11.52, 10.34, 8.77], "Si101": [7.95, 6.05, 3.9], "Si102": [7.95, 2.1, 6.71], "Si103": [7.03, 5.63, 9.86], "Si104": [3.81, 9.32, 6.01], "Si105": [2.65, 9.63, 8.8], "Si106": [5.71, 7.97, 10.94], "Si107": [6.58, 8.26, 2.58], "Fe108": [9.51, 5.71, 10.48]}}, {"charge": "−2", "unpaired_electrons": 4, "carriers": "on or beside the defect", "lowest_of_the_charges_tried_at_fermi_levels": "above 4.14 eV", "formation_energy_in_r2scan_ev": 11.08, "correction_included_in_hse06_ev": 0.79, "bonds_of_the_added_Fe": "O at 1.83, O at 1.95, O at 2.13, O at 2.17 Å", "atoms_with_most_spin": [{"atom": "Fe108", "spin": 3.6}, {"atom": "O63", "spin": 0.2, "from_the_added_atom_angstrom": 1.8, "bonds": "Fe at 1.83, Na at 2.22, Na at 2.29, Na at 2.41, Na at 2.47 Å"}], "other_minima": [{"uncorrected_energy_over_this_in_hse06_ev": 0.11, "unpaired_electrons": 4}], "unpaired_electrons_tried_in_either_method": [0, 2, 4], "starts": {"HSE06": 2, "r²SCAN": 34}, "largest_force_ev_per_angstrom": 0.038, "relaxed_positions_of_atoms_that_moved_over_0.15_angstrom": {"Na1": [10.26, 4.5, 7.28], "Na2": [8.6, 0.2, 3.52], "Na3": [0.22, 3.7, 2.04], "Na4": [0.85, 7.99, 6.34], "Na5": [9.22, 8.79, 9.15], "Na6": [9.68, 1.73, 9.84], "Na7": [5.32, 5.21, 2.05], "Na8": [-0.17, 10.62, 0.47], "Na9": [3.66, 6.6, 7.9], "Na10": [9.33, 7.88, 12.67], "Na11": [6.26, 2.98, 3.98], "Na13": [2.51, 1.3, 10.66], "Na14": [5.52, -0.03, 4.37], "Na15": [7.08, 7.16, 7.41], "Na16": [3.54, 1.27, 6.5], "Na17": [8.59, 4.31, 1.34], "Na18": [0.45, 7.44, 9.21], "Na19": [12.05, 7.03, 1.25], "Na20": [10.74, 0.98, 5.98], "Na21": [5.81, 2.98, 10.74], "Na22": [2.79, 4.88, 0.81], "Na23": [8.7, 8.81, 5.41], "Na24": [2.3, 6.1, 4.03], "O25": [7.69, 9.16, 3.21], "O26": [5.46, 5.53, 7.06], "O27": [7.81, 6.72, 5.37], "O29": [9.32, 6.4, 3.07], "O30": [0.25, 5.92, 3.09], "O31": [2.51, 4.56, 8.0], "O32": [7.41, 0.69, 6.47], "O33": [2.45, 3.5, 5.57], "O35": [4.41, 2.05, 4.66], "O36": [1.29, 1.49, 1.3], "O37": [9.88, 3.05, 2.84], "O38": [3.89, 0.97, 1.87], "O39": [6.93, 5.32, 0.3], "O40": [11.22, 8.98, 2.38], "O41": [12.51, 4.49, 11.45], "O42": [8.85, 2.42, 5.15], "O44": [6.72, 8.29, 0.89], "O45": [0.42, 3.24, 7.02], "O46": [11.92, 2.58, 9.68], "O47": [9.19, 2.32, 7.73], "O48": [10.16, 10.24, 4.5], "O49": [6.7, 6.7, 2.99], "O50": [5.56, -1.12, 6.58], "O51": [5.6, 6.64, 9.99], "O52": [2.53, 9.2, 2.42], "O53": [6.91, 3.3, 6.59], "O54": [2.35, 2.01, 8.33], "O55": [1.78, 11.61, 3.25], "O56": [2.97, 10.14, 7.2], "O57": [7.71, 9.41, 7.35], "O58": [6.54, 4.25, 9.04], "O59": [7.85, 4.48, 3.82], "O60": [6.02, 9.24, 9.95], "O61": [8.08, 6.36, 9.34], "O62": [3.62, 3.36, 10.22], "O63": [10.54, 7.55, 10.83], "O64": [3.4, 10.23, 4.71], "O65": [10.17, 4.83, 4.91], "O66": [5.84, 1.06, 0.11], "O67": [4.64, 3.04, 7.77], "O68": [11.39, 5.17, 9.08], "O69": [5.03, 8.67, 2.88], "O70": [6.22, 0.2, 8.76], "O71": [5.53, 3.07, 1.74], "O72": [3.79, 10.58, 9.59], "O73": [10.41, 10.74, 9.7], "O74": [9.92, 4.32, -0.39], "O75": [1.08, 5.77, 6.12], "O76": [0.94, 9.48, 4.54], "O77": [6.53, 0.81, 2.68], "O78": [4.21, 8.27, 11.6], "O79": [2.55, 3.02, 3.01], "O80": [3.39, 6.7, 2.02], "O81": [10.81, 7.61, 4.73], "O82": [3.68, 7.85, 5.93], "O83": [11.29, 8.99, 7.83], "O84": [4.28, 4.71, 4.08], "Si85": [10.72, 6.15, 3.97], "Si86": [0.72, 2.18, 8.23], "Si87": [11.5, 4.1, 10.3], "Si88": [5.55, -0.38, 10.12], "Si89": [2.42, 1.49, 2.4], "Si90": [5.47, 1.49, 1.72], "Si91": [3.54, 3.34, 4.33], "Si93": [3.32, 3.31, 8.69], "Si94": [11.13, 9.11, 3.95], "Si95": [1.59, 4.39, 6.61], "Si96": [5.88, 4.11, 7.55], "Si97": [3.74, 8.22, 1.94], "Si98": [2.14, 10.12, 3.68], "Si99": [9.27, 3.66, 4.14], "Si101": [7.93, 6.14, 3.92], "Si102": [8.1, 2.18, 6.62], "Si103": [6.88, 5.53, 10.03], "Si106": [5.63, 7.98, 10.9], "Si107": [6.58, 8.29, 2.54], "Fe108": [9.79, 6.01, 10.21]}}], "notes_on_the_results": {"warnings": ["HSE06 often shares a hole between two O in silica, as at five of our six sites of Al there, where spin resonance finds it on one."]}}